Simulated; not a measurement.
{"film": "amorphous In–Ga–Zn oxide (In:Ga:Zn = 3:1:1)", "defect": "an oxygen vacancy", "series": "Oxygen vacancies in amorphous In–Ga–Zn oxide (In:Ga:Zn = 3:1:1), from site to site", "method": "Plane-wave PAW DFT in our DFT code, at the one k-point (¼, ¼, ¼) and at the film's own fixed lattice. r²SCAN found the structures, with the middle of a smooth cutoff at 330 eV in the searches and then at 540 eV. HSE06, DD-PBE0 and HISS are single points at those structures, at 510 eV. DD-PBE0 has 1/ε∞ = 0.26 of exact exchange, by the film's calculated ε∞, and HISS is a double range-separated hybrid. An even number of electrons was relaxed without spin, and then tested for a lower magnetic state in r²SCAN, but in the hybrids only at saddles with a narrow gap. \"HSE06, relaxed\" is no single point, but has each structure converged again in HSE06. At each charge DFT relaxed starting structures about the site, and for a full shell that stayed there a learned potential proposed more. The lowest form at the site was taken, which needn't be the lowest in the cell. Where hops were searched, it then settled, step by step, into any lower minimum that it reaches with its electrons kept, either over less than 0.2 eV or, if that minimum is no hop away, by a way no higher than its lowest hop. Values are for the settled form unless they say otherwise. A vacancy lies at that O site of the perfect film which is left over when all O are matched to those by the least movement, so it can move while trapped electrons stay on some of the same metals. An ionised one often settles at another site, and its main level then includes that move. Annealing, which wasn't done, would let an ionised one find lower sites and the glass close up further about it, and so raise its levels. A formation energy has the Fermi level at the conduction edge, counts O from ½O₂ and H from ½H₂ at rest, and has Kumagai and Oba's correction for a charge's images. A level (q/q′) is the Fermi level at which those charges tie. Levels are counted from the same method's conduction edge in the perfect cell, with its atoms at rest, so a negative one is in the gap and a positive one in the band. That edge is at Γ, from a 2×2×2 mesh. Electrons that spread over more than a quarter of the atoms are the band's, and give no value. Atoms' shares and charges, lengths and harmonic wavenumbers are r²SCAN's. A free energy adds the ideal gas and three modes for each atom that comes or goes, and no other change in the film's vibrations or edges. To see whether the glass itself had relaxed, each full shell's form was undone, with any missing O put back in the best of up to 25 holes. A form one hop away wasn't, and may include such a gain. It's the end of one of the lowest few hops, and others may end lower. In, Ga and Zn count as bonded to O within 2.65, 2.35 and 2.5 Å, and to H within 2.45, 2.2 and 2.25. A bond to O is broken or made if it passes that by 0.15 Å on both sides. Coordinates are in Å from the O, the vacant site, the H or the middle of two H.", "film's_making": "The film is modelled by 8 cubic, periodic and stoichiometric cells of 168 atoms, with no surface and no hydrogen of their own. A learned potential cooled each from a melt, at 10 K/ps from 1,900 to 700 K, at no pressure. r²SCAN relaxed the cells to zero pressure, though a cube keeps a shear stress of about 1 GPa, and aged them: it put a vacancy (neutral, and +2) or a proton at each O, or a hydride beside each metal atom, relaxed, undid that and relaxed again, and kept any form that was over 0.04 eV lower with no O–O or metal–metal bond. A wider search can still find lower ones. A sputtered or ALD film isn't made so, and its structure may differ.", "known_errors": "At 34 sites r²SCAN's search was repeated with twice the effort and another seed. Of their 60 forms, 49 kept their energy within 0.05 eV. Seven came out lower, by up to 0.4 eV (about 30% of r²SCAN's gap), and four higher, by up to 0.75. Forms in five compositions were relaxed again in cells eight times as large, in r²SCAN at the lower cutoff and with no new search. Some bare vacancies then gave their electrons to the band, and fell by 0.4 to 1.5 eV (30% of r²SCAN's gap or more), so the small cell can hold forms that a film wouldn't. They were all three neutral ones whose filled level lay within 0.3 eV of the conduction edge, three of 13 from there to 0.7, and seven of nine at +1 within 0.6, but none of 13 deeper forms. With electrons kept at the defect, 39 levels moved by 0.05 eV (root mean square; 4% of that gap), and 81 formation energies by 0.06, but 20 others, in which more than five atoms move over 0.5 Å, by 0.18 (15%). At the same structures, 16 r²SCAN levels differed in VASP by 0.04 eV, and 40 formation energies by 0.07 (root mean squares; 3 and 5% of the gap). From each method's conduction edge, 29 levels lay on average 0.57 eV higher in r²SCAN than in the RPA with G₀W₀'s edge, and 0.40 higher in HSE06 (19 and 14% of G₀W₀'s gap). DD-PBE0's and HISS's differed from the RPA's by 2 and 5% of it (root mean squares), though their gaps are 17% wider. Where the ionised vacancy barely stays at its site, how far it settles depends on the search. ", "lab_check": "We found no measured thermodynamic level or formation energy of this defect in an amorphous film, so those and their trends with composition are unchecked. In crystalline ZnO, each method makes the vacancy deep, with no stable +1 charge, as is observed. Its filled level's depth there was 32% (1.0 eV) less than its absorption peak's energy in HSE06, which misses our bar of 0.8 eV, and 9 to 11% less in DD-PBE0 and HISS. With no bar set, 53 neutral vacancies' filled levels in amorphous InGaZnO₄ were compared with the mean optical depths of states in two sorts of transistor, which were put down to vacancies only by comparison with DFT. On average HSE06's were 17 and 31% too shallow, DD-PBE0's 36 and 13% too deep, and HISS's within 15%. HSE06's gap of amorphous InGaZnO₄ is 21% under measured ones, and DD-PBE0's and HISS's are 8 to 9% over.", "cell": {"atoms": "In42 Ga14 Zn14 O98", "side_Å": 13.04, "film's_density_g/cm³": 6.27}, "site": "cell 6, site 84 (In4), an O that was chosen at random, apart from its cell's others", "that_O_in_the_perfect_film": {"its_metals_(and_how_many_O_each_has)": "In at 2.10 Å (5 O), In at 2.18 Å (6 O), In at 2.23 Å (5 O), In at 2.40 Å (6 O)", "Bader_charge_e": -1.29, "electron's_potential_energy_over_the_mean_at_O_eV": -0.18, "atoms_within_3.5_Å_xyz": "O 0.00 0.00 0.00; In -0.09 -0.99 1.85; In -1.66 1.29 -0.59; In 1.64 1.21 -0.89; In -0.14 -1.58 -1.79; O -1.33 0.15 -2.36; O 0.05 2.48 -1.47; O 1.42 -0.07 -2.54; O 1.37 -2.54 -0.71; O -1.82 0.29 2.53; O 1.99 -0.88 2.38; O -1.80 -2.21 1.63; O 2.83 1.70 0.65; O -1.54 2.96 0.83"}, "cell's_gap_eV": {"r²SCAN": 1.22, "HSE06": 2.29, "DD-PBE0": 3.08, "HISS": 3.23, "HSE06, relaxed": 2.36}, "calculated_static_permittivity_in_the_correction": 13.9, "charges": [{"charge": "+2", "starting_structures": "29, of which 4 went to another place or bonding", "film's_change": {"furthest_move": "In by 1.79 Å", "move_over_0.5_Å": "1 In and 4 O", "bonds_broken": "5 In–O and 2 Ga–O", "bonds_made": "6 In–O, 1 Ga–O and 1 Zn–O"}, "atoms_within_3.5_Å_xyz": "In -1.77 1.32 -0.31; O -1.26 0.07 -2.04; O -1.79 0.64 1.73; In 1.81 1.54 -1.00; In -0.15 -1.78 -1.97; O 2.17 1.26 0.92; O 1.45 -0.10 -2.31; O -0.04 2.38 -1.33; O 1.24 -2.63 -0.58; In 0.33 -2.73 1.51; O -1.71 -2.28 1.41; O 1.77 -1.58 2.46", "formation_energy_eV": {"r²SCAN": 3.08, "HSE06": 3.23, "DD-PBE0": 3.94, "HISS": 4.36, "HSE06, relaxed": 3.31}, "of_which_the_images'_correction_in_r²SCAN_eV": 0.31, "a_lower_form_one_hop_away": {"hop": "the vacancy moves", "barrier_in_r²SCAN_eV": 0.46, "formation_energy_eV": {"r²SCAN": 2.8, "HSE06": 3.01, "DD-PBE0": 3.72, "HISS": 4.2, "HSE06, relaxed": 3.04}}}, {"charge": "+1", "starting_structures": "4, of which 1 gave electrons to the conduction band", "trapped_electrons": {"of_the_highest_filled_level": "In with 4 O has 20% (and gains 0.37 e), In with 5 O has 10% (and gains 0.17 e)", "closest_of_those_metals": "In–In at 3.74 Å, against 3.69 in the perfect film"}, "film's_change": {"furthest_move": "O by 0.88 Å", "move_over_0.5_Å": "2 O", "bonds_broken": "1 In–O", "bonds_made": "2 In–O and 1 Zn–O"}, "trapped_electrons'_Kohn–Sham_level_eV": {"r²SCAN": -0.32, "HSE06": -0.72, "DD-PBE0": -1.41, "HISS": -1.16, "HSE06, relaxed": -0.85}, "formation_energy_eV": {"r²SCAN": 4.03, "HSE06": 4.08, "DD-PBE0": 4.47, "HISS": 5.01, "HSE06, relaxed": 4.12}, "of_which_the_images'_correction_in_r²SCAN_eV": 0.12}, {"charge": "0", "starting_structures": "35, of which 7 gave electrons to the conduction band", "trapped_electrons": {"of_the_highest_filled_level": "In with 4 O has 22% (and gains 0.72 e), In with 5 O has 11% (and gains 0.32 e)", "closest_of_those_metals": "In–In at 3.22 Å, against 3.69 in the perfect film"}, "film's_change": {"furthest_move": "O by 0.70 Å", "move_over_0.5_Å": "1 O"}, "atoms_within_3.5_Å_xyz": "In -0.12 -0.73 1.61; In -1.62 1.23 -0.46; In 1.77 1.35 -0.98; O -1.23 0.10 -2.24; In -0.13 -1.72 -1.91; O 0.05 2.46 -1.44; O 1.43 -0.06 -2.48; O 1.33 -2.50 -0.68; O 1.98 -0.85 2.37; O -1.91 0.36 2.55; O -1.81 -2.15 1.61; O 2.83 1.69 0.65; O -1.53 3.00 0.86", "trapped_electrons'_Kohn–Sham_level_eV": {"r²SCAN": -0.55, "HSE06": -1.06, "DD-PBE0": -1.77, "HISS": -1.53, "HSE06, relaxed": -1.14}, "formation_energy_eV": {"r²SCAN": 3.95, "HSE06": 3.7, "DD-PBE0": 3.74, "HISS": 4.18, "HSE06, relaxed": 3.68}}], "level_(+2/0)_from_the_conduction_edge_eV": {"r²SCAN": 0.43, "HSE06": 0.23, "DD-PBE0": -0.1, "HISS": -0.09, "HSE06, relaxed": 0.19}, "that_level_with_the_lower_forms_one_hop_away_eV": {"r²SCAN": 0.57, "HSE06": 0.34, "DD-PBE0": 0.01, "HISS": -0.01, "HSE06, relaxed": 0.32}, "stable_charge_at_the_conduction_edge,_before_any_hop": {"r²SCAN": "+2", "HSE06": "+2", "DD-PBE0": "0", "HISS": "0", "HSE06, relaxed": "+2"}, "those_methods_agree_on_it": false, "levels_with_every_charge_at_the_chosen_site_eV": {"(+2/+1)": {"r²SCAN": 0.95, "HSE06": 0.85, "DD-PBE0": 0.53, "HISS": 0.65, "HSE06, relaxed": 0.8}, "(+1/0)": {"r²SCAN": -0.08, "HSE06": -0.38, "DD-PBE0": -0.74, "HISS": -0.83, "HSE06, relaxed": -0.43}}, "correlation_energy_U_there,_the_second_electron's_level_less_the_first's_eV": {"r²SCAN": -1.03, "HSE06": -1.24, "DD-PBE0": -1.27, "HISS": -1.48, "HSE06, relaxed": -1.24}, "notes": ["At charge +1, in r²SCAN, the highest filled level lies over the conduction edge or within 0.6 eV of it, so in a larger cell the band may take its electrons.", "At charge 0, r²SCAN's search found a way under 0.2 eV high on which it gives electrons to the conduction band.", "In DD-PBE0, the other charge is the stable one after that hop."], "note_on_the_runs": "A run of rough relaxations has up to four, with the time of all and the steps of the longest.", "run_times": ["rough r²SCAN relaxations of a search, in our DFT code, 35 runs (167 to 168 atoms): 49 to 1,174 s each on 8 vCPUs (AMD EPYC, Intel Xeon).", "relaxations with a learned potential, and not DFT, 2 runs (167 atoms): 6 to 8 s each on one shared H100.", "r²SCAN relaxation and single point, in our DFT code, 6 runs (167 to 168 atoms): 227 to 280 s each on 8 vCPUs (AMD EPYC).", "single points in HSE06, DD-PBE0, HISS, with the search for lower states, in our DFT code, 3 runs (167 to 168 atoms): 42 to 49 s each on one H200.", "HSE06 relaxation and single point, in our DFT code, 3 runs (167 to 168 atoms): 20 to 29 s each on one H200.", "rough r²SCAN relaxations of a search, in our DFT code, 2 runs (167 atoms): 159 to 215 s each on 4 vCPUs (AMD EPYC).", "single points in HSE06, DD-PBE0, HISS, with the search for lower states, in our DFT code (167 atoms): 9,190 s on 16 vCPUs (Intel Xeon).", "HSE06 relaxation and single point, in our DFT code (167 atoms): 2,161 s on 16 vCPUs (AMD EPYC).", "the molecule O₂ in each method, in our DFT code (2 atoms): 46 s on one H200.", "r²SCAN force constants by finite differences, in our DFT code (168 atoms): 233 s on 8 vCPUs (AMD EPYC).", "single points in r²SCAN, HSE06, DD-PBE0, HISS, with the search for lower states, in our DFT code (168 atoms): 120 s on one H200.", "single points in HSE06, with the search for lower states, in our DFT code (168 atoms): 41 s on one H200."]}